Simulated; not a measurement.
{"formula": "Ca2Cu", "space_group": "Pnma", "property": "plasma frequency and Fermi velocity", "method": {"name": "r²SCAN+rVV10", "program": "The DFT code and BoltzTraP2 26.3.1", "known_error": "In our tests on 28 metals, its plasma frequencies missed the measured ones by 13% in the median and were mostly too high, most of all in the magnets Fe and FeSn, at 1.7 and 2.6 times the measured."}, "notes": ["BoltzTraP2 interpolated the bands from 1760 irreducible k-points. The sums over the Fermi surface are at 300 K, without spin–orbit coupling. The plasma frequency is Drude's, unscreened. All electrons are taken to have one mean free path λ, which isn't calculated. Correlations that make electrons heavier are left out."], "structure": {"cell": {"a": 6.051, "b": 4.129, "c": 14.455}, "sites": [["Ca", "4c", 0.1324, 0.25, 0.1646], ["Ca", "4c", 0.365, 0.25, 0.9091], ["Cu", "4c", 0.3953, 0.25, 0.5153]], "relaxed_in": "r²SCAN+rVV10", "starting_structure": "a calculated one from the Materials Project"}, "values": {"plasma_frequency_eV": 3.43, "rms_fermi_velocity_1e5_m_per_s": 4.5, "resistivity_times_mean_free_path_1e-16_ohm_m2": 20.2, "lowest_plasma_frequency_eV": 3.21, "highest_plasma_frequency_eV": 3.54, "resistivity_times_mean_free_path_along_best_axis_1e-16_ohm_m2": 18.2, "resistivity_times_mean_free_path_along_worst_axis_1e-16_ohm_m2": 22.0}, "ground_state": {"method": "r²SCAN+rVV10", "program": "dft", "energy_above_hull_meV_per_atom": 0, "magnetic_order": "none"}, "notes_on_the_results": {"notes": ["The plasma frequency is 3.54 eV along c, 3.52 along b and 3.21 along a, with a root mean square of 3.43.", "The resistivity times λ is 18.2 × 10⁻¹⁶ Ω m² along b, 20.6 along c and 22.0 along a, with a harmonic mean of 20.2."]}, "run_times": {"this_property": ["r²SCAN+rVV10 single point with band energies, 10 runs (12 atoms, 120 k-points): from 19 s (bands at 53 k-points) to 74 s (bands at 880 k-points) on 16 vCPUs, summing to 7.6 min.", "BoltzTraP2, band interpolation and Boltzmann transport, 5 runs (12 atoms, 10 bands): from 3 s (53 irreducible k-points) to 17 s (1,760 irreducible k-points) on 4 vCPUs (Intel Xeon), summing to 32 s.", "Together these used 2.1 vCPU-hours."]}}